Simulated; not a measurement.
{"formula": "CaBiO3", "space_group": "P2_1/c", "property": "elastic stiffness", "method": {"name": "r²SCAN, from the stresses under strains of about 1% with the atoms relaxed, at 0 K", "program": "dft", "known_error": "In our tests of r²SCAN on semiconductors and insulators without moments, the bulk modulus was typically 6% from the measured one (167 crystals), and the shear modulus 4%, mostly too high (57)."}, "notes": ["The constants are the independent ones, in Voigt's notation, with x along a and y in the plane of a and b.", "The first three moduli are a polycrystal's, as Hill's means of Reuss's and Voigt's bounds, and they give the sound speeds and the Debye temperature. The hydrostatic bulk modulus is a single crystal's, in the limit of zero pressure. The minimum conductivity is Cahill's estimate of what vibrations alone would carry in the same solid fully disordered, at high temperature, and isn't the crystal's.", "An elastically stable crystal can still have unstable vibrations.", "The values leave out spin–orbit coupling.", "The remaining notes are on the crystal's structure and ground state.", "With spin–orbit coupling a gap in r²SCAN is usually too narrow, so it needn't be nearer the real one than the gap without."], "structure": {"cell": {"a": 5.744, "b": 6.014, "c": 10.081, "beta": 124.41}, "sites": [["Ca", "4e", 0.228, 0.0566, 0.7445], ["Bi", "2a", 0, 0, 0], ["Bi", "2d", 0.5, 0, 0.5], ["O", "4e", 0.1395, 0.1807, 0.4393], ["O", "4e", 0.2458, 0.7087, 0.4213], ["O", "4e", 0.3971, 0.0692, 0.265]], "relaxed_in": "r²SCAN", "starting_structure": "a calculated one from the Open Quantum Materials Database"}, "values": {"bulk_modulus_GPa": 124, "shear_modulus_GPa": 55.5, "young_modulus_GPa": 145, "poisson_ratio": 0.31, "elastically_stable": true, "elastic_constants_GPa": {"C11": 195, "C12": 98.0, "C13": 73.6, "C22": 237, "C23": 77.2, "C33": 194, "C44": 56.3, "C55": 42.0, "C66": 63.3, "C15": -5.2, "C25": -16.2, "C35": 15.4, "C46": -2.7}, "density_g_per_cm3": 6.87, "hydrostatic_bulk_modulus_GPa": 123, "bulk_modulus_bounds_GPa": [123, 125], "shear_modulus_bounds_GPa": [53.5, 57.5], "universal_anisotropy_index": 0.39, "bulk_over_shear_modulus": 2.23, "young_moduli_along_x_y_z_GPa": [144, 170, 148], "linear_compressibilities_along_x_y_z_per_TPa": [2.9, 1.95, 3.28], "longitudinal_sound_speed_km_per_s": 5.37, "transverse_sound_speed_km_per_s": 2.84, "mean_sound_speed_km_per_s": 3.18, "debye_temperature_K": 389, "minimum_lattice_thermal_conductivity_W_per_m_K": 1.0}, "ground_state": {"method": "r²SCAN", "program": "dft", "energy_above_hull_meV_per_atom": 20, "magnetic_order": "none"}, "notes_on_the_results": {"notes": ["The remaining notes are on the crystal's structure and ground state.", "The crystal's relaxation began in space group P2_1 with 20 atoms in the primitive cell, and ended within 0.03 Å of the higher symmetry of space group P2_1/c.", "The crystal lies 20 meV per atom above another structure of this formula, one from OQMD in space group R3.", "At its size, the gap in r²SCAN is typically 20 to 40% too narrow, by our tests, and can be under half the real one."]}, "run_times": {"this_property": ["r²SCAN relaxation in a fixed cell for the elastic constants, 9 runs (20 atoms, 72 k-points): from 19 s (4 steps) to 47 s (7 steps) on 16 vCPUs (AMD EPYC), summing to 4.7 min."]}}